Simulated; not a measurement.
{"material": "amorphous Al₀.₈La₀.₂O₀.₉₁N₀.₃₉ on InP", "family": "amorphous insulators on silicon, germanium and other cubic channels", "design": {"channel": "InP", "host": "Al", "guest": "La", "share": 0.2, "nitrogen": 0.3}, "what": "one periodic stack of amorphous Al₀.₈La₀.₂O₀.₉₁N₀.₃₉ and InP(001), with two interfaces", "formula": "Al59In48La15N32O75P40", "method": "A stack is periodic, with two abrupt interfaces on InP(001), and has no native oxide, interlayer, hydrogen or fixed charge. Both of the channel's faces end in In. The insulator has just enough extra anions to take the electrons of the faces' cut bonds. The insulator was melted and quenched between the faces by the learned potential PET-MAD, with every mass set to 25 u, under restraints that keep the channel whole, its back bonds free of anions, the anions apart and the film unpolarised. Then r²SCAN relaxed it for up to about eight steps at one k-point, with the channel's inner planes held, and lined up the two sides by the potentials at their atoms. The insulator's edges are medians over 6 cells of the glass alone, which PET-MAD quenched and r²SCAN relaxed. They are from PBE0 with 1/ε∞ of exact exchange, in one snapshot of PET-MAD's zero-point and 300 K vibrations. The channel's edges are HSE06's at r²SCAN's lattice, with the valence edge raised as spin–orbit coupling raises r²SCAN's. The code is our DFT code, but for the channel's lattice and spin–orbit shift and the glass's ε∞, which are VASP's.", "check_against_measurements": {"summary": "This method failed its check, against internal photoemission from one group on 12 channels and photoemission from seven groups on silicon. Between channels, a change in the insulator's conduction edge over the channel's valence edge was 0.68 eV off (root mean square), where 0.5 was allowed and predicting no change gives 0.70. A change of insulator was 0.69 eV off for electrons, against 0.64, and 0.87 for holes, against 0.92. Without silica, both were about twice as far off as predicting no change. Against internal photoemission, the conduction edges of insulators other than silica lay 0.5 eV too low on silicon, on average, and 0.5 eV too high on germanium. Barriers for holes were 0.7 eV too high on average, and Al₂O₃'s and HfO₂'s on silicon 0.9 to 2.3 eV too high. Nine of the alloy channels weren't compared, SiGe among them. The channel's gap, which the barrier for electrons subtracts, is unchecked, as are the density, the permittivity and the bonds.", "properties": {}}, "caveats": ["The potential feels no long-range field, and it sets where the ions near the interface end up, and so the interface's dipole. Melting eight pairs again in r²SCAN moved their mean barriers by up to 0.7 eV, and the standard errors leave that out.", "A stack has a gap if r²SCAN gives it over 0.3 eV at its one k-point. The others are averaged in, and the mean is unsound if they are the majority.", "By our own rule, a cell is partly crystallised if its cations' strongest Bragg peak is over half a perfect crystal's. Glassy ones have 0.15 to 0.4 of it, and some lie between.", "The hybrid's gaps of these glasses can miss those of real films by about 2 eV either way. Silica's is 9.9 eV against a measured 8.9 (Afanas'ev and Stesmans, 2000)."], "against_photoemission": "This very pair wasn't compared. In the check's Al₂O₃ on InP, the insulator's conduction edge over the channel's valence edge is within 0.1 eV of one group's measured value, and the barrier for holes is 1.08 eV above what follows from that group's gap of the insulator. Nitrogen moves the valence edge, and this design may miss by another amount.", "this_stack": {"electron_barrier_ev": 2.69, "hole_barrier_ev": 0.964, "r2scan_gap_at_one_k_point_ev": 0.918}, "mean_of_all_stacks": {"electron_barrier_ev": 2.429, "hole_barrier_ev": 1.226, "percent_with_a_gap": 90.0}, "partly_crystallised": false, "strongest_bragg_peak_of_the_cations": 0.146, "mean_atom_of_the_channel_faces": {"bonds_to_insulator_anions": 2.0, "bonds_to_insulator_cations": 0.375, "bonds_along_the_face": 0.25, "share_with_under_four_bonds": 0.125}, "largest_force_left_ev_angstrom": 0.447, "quench_ps": 13.8, "structure_from_learned_potential": {"lattice_angstrom": [[11.81, 0.0, 0.0], [0.0, 11.81, 0.0], [0.0, 0.0, 33.376]], "sites_fractional": [["In", 0.0092, 0.9954, 0.4336], ["In", 0.3044, 0.2899, 0.4483], ["In", 0.9426, 0.4178, 0.4443], ["In", 0.3178, 0.8244, 0.446], ["In", 0.5205, 0.0105, 0.44], ["In", 0.7542, 0.2294, 0.4213], ["In", 0.5127, 0.5152, 0.434], ["In", 0.7335, 0.7298, 0.4519], ["P", 0.1319, 0.3739, 0.4059], ["P", 0.3818, 0.1359, 0.4001], ["P", 0.1434, 0.8671, 0.3992], ["P", 0.3691, 0.6417, 0.4014], ["P", 0.6298, 0.38, 0.3916], ["P", 0.8926, 0.1109, 0.3856], ["P", 0.6362, 0.8675, 0.4007], ["P", 0.8742, 0.6142, 0.4043], ["In", 0.0154, 0.2599, 0.3525], ["In", 0.2536, 0.0067, 0.3542], ["In", 0.9972, 0.742, 0.3567], ["In", 0.2464, 0.5052, 0.3566], ["In", 0.4997, 0.2523, 0.3519], ["In", 0.7456, 0.9907, 0.3513], ["In", 0.5028, 0.7512, 0.3542], ["In", 0.7578, 0.5098, 0.3522], ["P", 0.125, 0.125, 0.3096], ["P", 0.375, 0.375, 0.3096], ["P", 0.125, 0.625, 0.3096], ["P", 0.375, 0.875, 0.3096], ["P", 0.625, 0.125, 0.3096], ["P", 0.875, 0.375, 0.3096], ["P", 0.625, 0.625, 0.3096], ["P", 0.875, 0.875, 0.3096], ["In", 0.0, 0.0, 0.2654], ["In", 0.25, 0.25, 0.2654], ["In", 0.0, 0.5, 0.2654], ["In", 0.25, 0.75, 0.2654], ["In", 0.5, 0.0, 0.2654], ["In", 0.75, 0.25, 0.2654], ["In", 0.5, 0.5, 0.2654], ["In", 0.75, 0.75, 0.2654], ["P", 0.125, 0.375, 0.2212], ["P", 0.375, 0.125, 0.2212], ["P", 0.125, 0.875, 0.2212], ["P", 0.375, 0.625, 0.2212], ["P", 0.625, 0.375, 0.2212], ["P", 0.875, 0.125, 0.2212], ["P", 0.625, 0.875, 0.2212], ["P", 0.875, 0.625, 0.2212], ["In", 0.0, 0.25, 0.1769], ["In", 0.25, 0.0, 0.1769], ["In", 0.0, 0.75, 0.1769], ["In", 0.25, 0.5, 0.1769], ["In", 0.5, 0.25, 0.1769], ["In", 0.75, 0.0, 0.1769], ["In", 0.5, 0.75, 0.1769], ["In", 0.75, 0.5, 0.1769], ["P", 0.125, 0.125, 0.1327], ["P", 0.375, 0.375, 0.1327], ["P", 0.125, 0.625, 0.1327], ["P", 0.375, 0.875, 0.1327], ["P", 0.625, 0.125, 0.1327], ["P", 0.875, 0.375, 0.1327], ["P", 0.625, 0.625, 0.1327], ["P", 0.875, 0.875, 0.1327], ["In", 0.9908, 0.0052, 0.0876], ["In", 0.251, 0.2499, 0.0892], ["In", 0.999, 0.5031, 0.0895], ["In", 0.2523, 0.7521, 0.0902], ["In", 0.4924, 0.0093, 0.0862], ["In", 0.7479, 0.2493, 0.0885], ["In", 0.5006, 0.5036, 0.089], ["In", 0.7479, 0.7558, 0.0879], ["P", 0.127, 0.3774, 0.0478], ["P", 0.3726, 0.1425, 0.0371], ["P", 0.1281, 0.8795, 0.0471], ["P", 0.3941, 0.6471, 0.0478], ["P", 0.6328, 0.3849, 0.0429], ["P", 0.854, 0.1182, 0.0421], ["P", 0.6342, 0.8965, 0.0427], ["P", 0.8807, 0.6359, 0.0428], ["In", 0.9865, 0.2542, 0.0091], ["In", 0.217, 0.0243, 0.001], ["In", 0.0284, 0.7406, 0.0004], ["In", 0.2635, 0.5129, 0.0132], ["In", 0.4935, 0.2932, 0.9945], ["In", 0.6974, 0.0297, 0.9827], ["In", 0.5308, 0.7731, 0.9951], ["In", 0.7932, 0.479, 0.0029], ["N", 0.2653, 0.5186, 0.8983], ["Al", 0.5784, 0.8609, 0.8978], ["Al", 0.5598, 0.8366, 0.7754], ["O", 0.2585, 0.5359, 0.528], ["Al", 0.9363, 0.1555, 0.5065], ["N", 0.6636, 0.9308, 0.5682], ["O", 0.3562, 0.9913, 0.6727], ["O", 0.267, 0.749, 0.751], ["O", 0.1955, 0.553, 0.6168], ["La", 0.4864, 0.8046, 0.6205], ["Al", 0.7909, 0.5125, 0.8135], ["O", 0.139, 0.606, 0.9801], ["La", 0.4461, 0.0395, 0.5452], ["Al", 0.0838, 0.7535, 0.823], ["La", 0.8463, 0.0005, 0.8649], ["Al", 0.9093, 0.6295, 0.6113], ["Al", 0.7389, 0.1964, 0.7955], ["O", 0.3521, 0.9047, 0.5837], ["Al", 0.1527, 0.054, 0.8679], ["O", 0.6408, 0.4949, 0.827], ["Al", 0.7768, 0.8073, 0.657], ["O", 0.628, 0.9852, 0.8739], ["Al", 0.2643, 0.2587, 0.7083], ["Al", 0.3775, 0.4782, 0.7287], ["O", 0.6332, 0.7175, 0.7937], ["Al", 0.0851, 0.0592, 0.6824], ["Al", 0.5534, 0.0439, 0.8321], ["Al", 0.6463, 0.0077, 0.6183], ["N", 0.847, 0.2748, 0.4735], ["La", 0.1542, 0.6654, 0.5555], ["Al", 0.6185, 0.4618, 0.878], ["Al", 0.7642, 0.8068, 0.564], ["N", 0.4062, 0.3928, 0.8331], ["N", 0.2606, 0.2331, 0.7658], ["N", 0.2646, 0.4121, 0.6929], ["Al", 0.2736, 0.3639, 0.7986], ["La", 0.8886, 0.3743, 0.5473], ["O", 0.1423, 0.8724, 0.5482], ["Al", 0.2674, 0.6462, 0.7949], ["Al", 0.931, 0.1793, 0.7279], ["Al", 0.9095, 0.6425, 0.5162], ["O", 0.7808, 0.738, 0.7047], ["Al", 0.4744, 0.571, 0.9489], ["La", 0.6221, 0.6181, 0.7184], ["O", 0.833, 0.1215, 0.7626], ["Al", 0.1423, 0.5074, 0.8629], ["Al", 0.8233, 0.4109, 0.7395], ["Al", 0.2986, 0.391, 0.9309], ["Al", 0.0402, 0.4687, 0.8001], ["O", 0.5125, 0.3725, 0.6514], ["O", 0.9995, 0.7735, 0.8683], ["O", 0.7269, 0.2628, 0.6594], ["O", 0.5544, 0.0678, 0.7027], ["O", 0.23, 0.9909, 0.7755], ["N", 0.9056, 0.8984, 0.5693], ["N", 0.9823, 0.011, 0.4921], ["La", 0.1086, 0.3393, 0.6381], ["Al", 0.527, 0.3724, 0.5165], ["O", 0.742, 0.4697, 0.6098], ["Al", 0.4597, 0.2824, 0.8667], ["N", 0.1907, 0.7645, 0.9178], ["Al", 0.6667, 0.6009, 0.609], ["Al", 0.1779, 0.221, 0.545], ["O", 0.0853, 0.1293, 0.8256], ["Al", 0.2109, 0.9661, 0.5809], ["O", 0.7323, 0.3249, 0.7685], ["O", 0.5922, 0.1656, 0.961], ["Al", 0.1046, 0.2188, 0.9308], ["N", 0.1268, 0.9624, 0.6281], ["Al", 0.1656, 0.8674, 0.754], ["Al", 0.3829, 0.5285, 0.8636], ["O", 0.3125, 0.7755, 0.6612], ["O", 0.7798, 0.0798, 0.6157], ["O", 0.0479, 0.0969, 0.7414], ["O", 0.1449, 0.9225, 0.7044], ["N", 0.897, 0.3741, 0.9688], ["O", 0.3236, 0.9448, 0.9579], ["La", 0.9504, 0.659, 0.7271], ["Al", 0.1537, 0.1212, 0.7773], ["Al", 0.8309, 0.4206, 0.652], ["Al", 0.3001, 0.4027, 0.5427], ["N", 0.1622, 0.1906, 0.6753], ["Al", 0.0937, 0.6095, 0.6486], ["O", 0.8275, 0.6336, 0.8434], ["Al", 0.2388, 0.9067, 0.6627], ["O", 0.5639, 0.626, 0.646], ["Al", 0.3508, 0.8783, 0.8412], ["Al", 0.1647, 0.6184, 0.9279], ["N", 0.2709, 0.5023, 0.7678], ["Al", 0.9956, 0.8765, 0.6186], ["Al", 0.9271, 0.6472, 0.8856], ["O", 0.5873, 0.9008, 0.949], ["O", 0.9312, 0.1084, 0.6797], ["La", 0.8613, 0.9259, 0.7524], ["O", 0.6707, 0.9212, 0.7512], ["O", 0.3838, 0.2785, 0.9135], ["O", 0.5996, 0.3177, 0.882], ["O", 0.8331, 0.0597, 0.9396], ["O", 0.6027, 0.1329, 0.7933], ["O", 0.2477, 0.0937, 0.5568], ["Al", 0.8449, 0.1822, 0.6453], ["N", 0.8057, 0.1486, 0.5376], ["N", 0.7664, 0.7074, 0.5167], ["Al", 0.9793, 0.0179, 0.948], ["O", 0.5012, 0.5393, 0.8969], ["O", 0.9241, 0.5101, 0.4942], ["Al", 0.5025, 0.4861, 0.8009], ["O", 0.9513, 0.5828, 0.5634], ["O", 0.7883, 0.1768, 0.8457], ["N", 0.1149, 0.602, 0.8195], ["La", 0.3862, 0.5047, 0.6361], ["N", 0.7783, 0.7128, 0.6107], ["La", 0.7808, 0.2668, 0.9118], ["O", 0.1556, 0.3561, 0.9466], ["O", 0.1328, 0.626, 0.6982], ["Al", 0.6411, 0.6042, 0.521], ["O", 0.4594, 0.1382, 0.8561], ["O", 0.4428, 0.3974, 0.5596], ["O", 0.9158, 0.3184, 0.715], ["N", 0.0779, 0.1217, 0.9728], ["O", 0.4072, 0.7053, 0.9545], ["La", 0.6062, 0.291, 0.6017], ["O", 0.8001, 0.8685, 0.8196], ["Al", 0.3272, 0.815, 0.9303], ["N", 0.6456, 0.8927, 0.6552], ["O", 0.7474, 0.4583, 0.6957], ["O", 0.4049, 0.6004, 0.7005], ["O", 0.4037, 0.2095, 0.6978], ["O", 0.8517, 0.6874, 0.9284], ["O", 0.8063, 0.5486, 0.7625], ["N", 0.0323, 0.2489, 0.5335], ["La", 0.4299, 0.0755, 0.9214], ["O", 0.5744, 0.2316, 0.5249], ["N", 0.1407, 0.3774, 0.83], ["O", 0.6525, 0.1199, 0.4582], ["O", 0.9091, 0.3048, 0.6231], ["Al", 0.7274, 0.7444, 0.8331], ["O", 0.5809, 0.6427, 0.5674], ["O", 0.2788, 0.9862, 0.8659], ["O", 0.407, 0.612, 0.8201], ["N", 0.0364, 0.9945, 0.8961], ["O", 0.6143, 0.627, 0.9631], ["O", 0.9946, 0.8684, 0.9579], ["La", 0.5969, 0.2918, 0.7119], ["O", 0.221, 0.3301, 0.5802], ["N", 0.5223, 0.1043, 0.6149], ["La", 0.4072, 0.0649, 0.7553], ["Al", 0.703, 0.1891, 0.5017], ["O", 0.4288, 0.8453, 0.8895], ["N", 0.3954, 0.446, 0.9714], ["N", 0.4094, 0.9324, 0.4811], ["O", 0.1873, 0.1873, 0.8889], ["N", 0.9848, 0.2805, 0.8994], ["O", 0.908, 0.4251, 0.8186], ["Al", 0.8014, 0.0202, 0.5665], ["N", 0.472, 0.9253, 0.809], ["O", 0.5911, 0.6312, 0.4711], ["O", 0.241, 0.7815, 0.8259], ["Al", 0.0072, 0.4132, 0.9308], ["O", 0.7317, 0.4969, 0.9078], ["Al", 0.5946, 0.9236, 0.7052], ["O", 0.9087, 0.8738, 0.6614], ["Al", 0.0783, 0.2589, 0.8555], ["Al", 0.067, 0.8465, 0.9097], ["Al", 0.7152, 0.6423, 0.9227], ["O", 0.6617, 0.7428, 0.8837], ["Al", 0.3646, 0.7407, 0.7104], ["O", 0.6509, 0.454, 0.5215], ["Al", 0.1687, 0.5012, 0.7253], ["N", 0.0361, 0.5444, 0.9025], ["O", 0.0362, 0.7248, 0.6183], ["Al", 0.45, 0.1003, 0.6639], ["N", 0.518, 0.4529, 0.7487], ["O", 0.0345, 0.4816, 0.7479], ["Al", 0.007, 0.8889, 0.5258], ["N", 0.9541, 0.5306, 0.651], ["N", 0.4956, 0.8126, 0.7246], ["N", 0.031, 0.8131, 0.7748], ["O", 0.447, 0.3901, 0.4713], ["O", 0.0098, 0.7463, 0.5061], ["O", 0.2737, 0.2839, 0.5084]]}, "structure_after_r2scan": {"lattice_angstrom": [[11.81, 0.0, 0.0], [0.0, 11.81, 0.0], [0.0, 0.0, 33.376]], "sites_fractional": [["In", 0.0064, 0.9993, 0.4365], ["In", 0.2956, 0.2838, 0.4491], ["In", 0.9579, 0.4263, 0.4441], ["In", 0.3128, 0.8158, 0.4454], ["In", 0.5132, 0.0036, 0.4388], ["In", 0.7616, 0.2328, 0.4299], ["In", 0.5066, 0.5037, 0.4332], ["In", 0.726, 0.7256, 0.4499], ["P", 0.1365, 0.3732, 0.4038], ["P", 0.3787, 0.1347, 0.4001], ["P", 0.1376, 0.8678, 0.4004], ["P", 0.3673, 0.6362, 0.4007], ["P", 0.6334, 0.3732, 0.3939], ["P", 0.8871, 0.1121, 0.3879], ["P", 0.6342, 0.8659, 0.3995], ["P", 0.8739, 0.6134, 0.4037], ["In", 0.0119, 0.2567, 0.3532], ["In", 0.2511, 0.0046, 0.3549], ["In", 0.9962, 0.7422, 0.357], ["In", 0.2476, 0.504, 0.3554], ["In", 0.5004, 0.2512, 0.3528], ["In", 0.7457, 0.9918, 0.3516], ["In", 0.5007, 0.7487, 0.3542], ["In", 0.7557, 0.507, 0.3529], ["P", 0.125, 0.125, 0.3096], ["P", 0.375, 0.375, 0.3096], ["P", 0.125, 0.625, 0.3096], ["P", 0.375, 0.875, 0.3096], ["P", 0.625, 0.125, 0.3096], ["P", 0.875, 0.375, 0.3096], ["P", 0.625, 0.625, 0.3096], ["P", 0.875, 0.875, 0.3096], ["In", 0.0, 0.0, 0.2654], ["In", 0.25, 0.25, 0.2654], ["In", 0.0, 0.5, 0.2654], ["In", 0.25, 0.75, 0.2654], ["In", 0.5, 0.0, 0.2654], ["In", 0.75, 0.25, 0.2654], ["In", 0.5, 0.5, 0.2654], ["In", 0.75, 0.75, 0.2654], ["P", 0.125, 0.375, 0.2212], ["P", 0.375, 0.125, 0.2212], ["P", 0.125, 0.875, 0.2212], ["P", 0.375, 0.625, 0.2212], ["P", 0.625, 0.375, 0.2212], ["P", 0.875, 0.125, 0.2212], ["P", 0.625, 0.875, 0.2212], ["P", 0.875, 0.625, 0.2212], ["In", 0.0, 0.25, 0.1769], ["In", 0.25, 0.0, 0.1769], ["In", 0.0, 0.75, 0.1769], ["In", 0.25, 0.5, 0.1769], ["In", 0.5, 0.25, 0.1769], ["In", 0.75, 0.0, 0.1769], ["In", 0.5, 0.75, 0.1769], ["In", 0.75, 0.5, 0.1769], ["P", 0.125, 0.125, 0.1327], ["P", 0.375, 0.375, 0.1327], ["P", 0.125, 0.625, 0.1327], ["P", 0.375, 0.875, 0.1327], ["P", 0.625, 0.125, 0.1327], ["P", 0.875, 0.375, 0.1327], ["P", 0.625, 0.625, 0.1327], ["P", 0.875, 0.875, 0.1327], ["In", 0.9873, 0.0065, 0.0876], ["In", 0.2495, 0.2491, 0.0894], ["In", 0.996, 0.5051, 0.0888], ["In", 0.2499, 0.7536, 0.0902], ["In", 0.4913, 0.0081, 0.0855], ["In", 0.7454, 0.2505, 0.0878], ["In", 0.5011, 0.502, 0.0885], ["In", 0.7505, 0.7535, 0.0865], ["P", 0.1162, 0.3678, 0.0488], ["P", 0.3627, 0.1362, 0.0369], ["P", 0.1202, 0.8749, 0.0473], ["P", 0.3834, 0.6391, 0.0479], ["P", 0.6235, 0.3803, 0.041], ["P", 0.8429, 0.1087, 0.0433], ["P", 0.6235, 0.8859, 0.0412], ["P", 0.8828, 0.6367, 0.0408], ["In", 0.9722, 0.2462, 0.0095], ["In", 0.1996, 0.0217, 0.0009], ["In", 0.0377, 0.7391, 0.9956], ["In", 0.2522, 0.5007, 0.0144], ["In", 0.4777, 0.2854, 0.9933], ["In", 0.6702, 0.0136, 0.9803], ["In", 0.5077, 0.7607, 0.9951], ["In", 0.7868, 0.4787, 0.0034], ["N", 0.2363, 0.5061, 0.8982], ["Al", 0.5433, 0.8421, 0.8974], ["Al", 0.526, 0.8189, 0.7743], ["O", 0.2479, 0.5332, 0.5296], ["Al", 0.9348, 0.1632, 0.5102], ["N", 0.6471, 0.9368, 0.5644], ["O", 0.3318, 0.9672, 0.6665], ["O", 0.2349, 0.7359, 0.7523], ["O", 0.1667, 0.5473, 0.6156], ["La", 0.4455, 0.8002, 0.628], ["Al", 0.7585, 0.4967, 0.8131], ["O", 0.1214, 0.5792, 0.9815], ["La", 0.4244, 0.0224, 0.5465], ["Al", 0.0509, 0.7382, 0.8227], ["La", 0.8171, 0.9863, 0.8631], ["Al", 0.8856, 0.6326, 0.6095], ["Al", 0.7066, 0.1791, 0.7964], ["O", 0.3242, 0.8908, 0.5838], ["Al", 0.1227, 0.0384, 0.8672], ["O", 0.6094, 0.4792, 0.8269], ["Al", 0.7485, 0.7976, 0.656], ["O", 0.59, 0.9697, 0.8749], ["Al", 0.2284, 0.2455, 0.7067], ["Al", 0.3455, 0.4653, 0.7276], ["O", 0.5987, 0.7, 0.7931], ["Al", 0.0519, 0.0493, 0.6824], ["Al", 0.5206, 0.0258, 0.8317], ["Al", 0.6237, 0.9988, 0.6166], ["N", 0.8798, 0.2822, 0.4735], ["La", 0.1362, 0.6621, 0.555], ["Al", 0.5873, 0.4454, 0.8776], ["Al", 0.7412, 0.807, 0.5618], ["N", 0.3757, 0.3787, 0.8327], ["N", 0.2289, 0.2189, 0.7649], ["N", 0.2337, 0.3985, 0.6921], ["Al", 0.2422, 0.3503, 0.7976], ["La", 0.8616, 0.3804, 0.5446], ["O", 0.123, 0.8675, 0.5494], ["Al", 0.2338, 0.63, 0.7951], ["Al", 0.8998, 0.161, 0.7312], ["Al", 0.8936, 0.6463, 0.515], ["O", 0.7494, 0.7222, 0.7025], ["Al", 0.4471, 0.5602, 0.9481], ["La", 0.589, 0.6003, 0.7153], ["O", 0.8055, 0.1006, 0.7668], ["Al", 0.1117, 0.4923, 0.8625], ["Al", 0.7862, 0.391, 0.739], ["Al", 0.2738, 0.378, 0.9311], ["Al", 0.0074, 0.4527, 0.7999], ["O", 0.4833, 0.3584, 0.6533], ["O", 0.9714, 0.7575, 0.8692], ["O", 0.6782, 0.2221, 0.6662], ["O", 0.5159, 0.0507, 0.7042], ["O", 0.1987, 0.9754, 0.7778], ["N", 0.885, 0.8958, 0.5686], ["N", 0.982, 0.0191, 0.4951], ["La", 0.0749, 0.3228, 0.6329], ["Al", 0.5183, 0.3632, 0.5166], ["O", 0.7135, 0.4662, 0.608], ["Al", 0.429, 0.2671, 0.8661], ["N", 0.1488, 0.7528, 0.9289], ["Al", 0.6374, 0.5983, 0.6054], ["Al", 0.1659, 0.22, 0.5485], ["O", 0.0539, 0.1144, 0.8255], ["Al", 0.1868, 0.9617, 0.5825], ["O", 0.6965, 0.3066, 0.7693], ["O", 0.571, 0.1542, 0.9602], ["Al", 0.0819, 0.2046, 0.9299], ["N", 0.0973, 0.9578, 0.6289], ["Al", 0.133, 0.8547, 0.7546], ["Al", 0.3533, 0.5144, 0.8631], ["O", 0.2694, 0.759, 0.6629], ["O", 0.7556, 0.0775, 0.6147], ["O", 0.0194, 0.0809, 0.7419], ["O", 0.1172, 0.9141, 0.7053], ["N", 0.8784, 0.3626, 0.9704], ["O", 0.3, 0.9336, 0.9584], ["La", 0.917, 0.6383, 0.7258], ["Al", 0.1237, 0.107, 0.7777], ["Al", 0.8068, 0.4303, 0.6495], ["Al", 0.2912, 0.3989, 0.5423], ["N", 0.1232, 0.1829, 0.6739], ["Al", 0.0688, 0.6052, 0.6482], ["O", 0.7954, 0.6185, 0.8431], ["Al", 0.2044, 0.894, 0.6629], ["O", 0.5334, 0.6174, 0.6426], ["Al", 0.3179, 0.861, 0.8413], ["Al", 0.1359, 0.5994, 0.9292], ["N", 0.2393, 0.4883, 0.7672], ["Al", 0.9684, 0.8715, 0.6184], ["Al", 0.8973, 0.6303, 0.8849], ["O", 0.5555, 0.8853, 0.9485], ["O", 0.896, 0.0916, 0.6826], ["La", 0.8309, 0.9077, 0.7502], ["O", 0.6387, 0.9026, 0.751], ["O", 0.3563, 0.2632, 0.9139], ["O", 0.5684, 0.3016, 0.8821], ["O", 0.8048, 0.0519, 0.9398], ["O", 0.5708, 0.1149, 0.7932], ["O", 0.2288, 0.0886, 0.5592], ["Al", 0.8088, 0.1726, 0.6505], ["N", 0.7951, 0.1491, 0.536], ["N", 0.7497, 0.7065, 0.5149], ["Al", 0.9511, 0.0099, 0.9481], ["O", 0.4716, 0.5252, 0.8964], ["O", 0.9132, 0.5156, 0.4928], ["Al", 0.4716, 0.4736, 0.8002], ["O", 0.9285, 0.5838, 0.5623], ["O", 0.754, 0.1627, 0.847], ["N", 0.0815, 0.5865, 0.8194], ["La", 0.3533, 0.4844, 0.6342], ["N", 0.751, 0.7104, 0.6084], ["La", 0.7527, 0.2546, 0.9123], ["O", 0.132, 0.341, 0.9464], ["O", 0.1016, 0.6117, 0.6986], ["Al", 0.6286, 0.5975, 0.5176], ["O", 0.4261, 0.1231, 0.8547], ["O", 0.4342, 0.3933, 0.5588], ["O", 0.8852, 0.2991, 0.72], ["N", 0.0565, 0.1101, 0.9725], ["O", 0.376, 0.6915, 0.9554], ["La", 0.5839, 0.2766, 0.6058], ["O", 0.7657, 0.8524, 0.8202], ["Al", 0.2942, 0.8015, 0.9322], ["N", 0.6199, 0.8862, 0.6548], ["O", 0.7226, 0.4422, 0.6935], ["O", 0.3743, 0.5871, 0.6992], ["O", 0.3642, 0.1881, 0.6962], ["O", 0.8217, 0.67, 0.9276], ["O", 0.7715, 0.5295, 0.7619], ["N", 0.0161, 0.2506, 0.5469], ["La", 0.4065, 0.0603, 0.9203], ["O", 0.5515, 0.2176, 0.5268], ["N", 0.1101, 0.3629, 0.8297], ["O", 0.6467, 0.1122, 0.459], ["O", 0.8643, 0.2996, 0.629], ["Al", 0.6932, 0.7277, 0.8323], ["O", 0.5617, 0.6328, 0.562], ["O", 0.2468, 0.9664, 0.8678], ["O", 0.3746, 0.5979, 0.8199], ["N", 0.0056, 0.9819, 0.8962], ["O", 0.5854, 0.6172, 0.9621], ["O", 0.9574, 0.8623, 0.9591], ["La", 0.5557, 0.2701, 0.7147], ["O", 0.2231, 0.3271, 0.5829], ["N", 0.4956, 0.0897, 0.6144], ["La", 0.3747, 0.0523, 0.7564], ["Al", 0.6714, 0.1534, 0.5076], ["O", 0.3936, 0.8244, 0.8901], ["N", 0.3743, 0.433, 0.971], ["N", 0.4015, 0.9271, 0.4802], ["O", 0.1599, 0.1719, 0.8875], ["N", 0.9592, 0.2656, 0.9003], ["O", 0.876, 0.4112, 0.8196], ["Al", 0.7874, 0.0213, 0.5664], ["N", 0.4391, 0.907, 0.8089], ["O", 0.5838, 0.6251, 0.4674], ["O", 0.2075, 0.7637, 0.8278], ["Al", 0.983, 0.3977, 0.9309], ["O", 0.6998, 0.48, 0.908], ["Al", 0.5651, 0.9103, 0.7051], ["O", 0.8805, 0.8635, 0.6611], ["Al", 0.0483, 0.2438, 0.8551], ["Al", 0.0299, 0.8343, 0.9109], ["Al", 0.685, 0.6266, 0.9214], ["O", 0.6292, 0.7267, 0.8831], ["Al", 0.3288, 0.7246, 0.711], ["O", 0.6433, 0.4447, 0.517], ["Al", 0.1366, 0.4847, 0.7246], ["N", 0.008, 0.5298, 0.9031], ["O", 0.0134, 0.722, 0.618], ["Al", 0.4196, 0.0834, 0.6628], ["N", 0.4856, 0.4401, 0.7482], ["O", 0.0038, 0.4662, 0.7479], ["Al", 0.9914, 0.8894, 0.5263], ["N", 0.9259, 0.5328, 0.6497], ["N", 0.4624, 0.7985, 0.7224], ["N", 0.9979, 0.8006, 0.7751], ["O", 0.4372, 0.381, 0.4716], ["O", 0.9924, 0.7502, 0.5044], ["O", 0.2531, 0.2819, 0.5088]]}, "definitions": "The barrier for holes is the channel's valence edge less the insulator's, and that for electrons is the insulator's conduction edge less the channel's. By our own rule, the glass's valence edge passes over one filled level for every 20 anions, which in oxides usually puts it 0.2 to 0.7 eV under the highest, and with nitrogen can put it further. Its conduction edge passes over up to as many empty levels that are spread over fewer than ten atoms.", "run_times": ["r²SCAN and HSE06 on the channel's crystal in our DFT code (8 atoms): 28 s on 16 vCPUs (AMD EPYC).", "melt, quench and vibrations of the glass with PET-MAD, 6 runs (115 atoms): 1,833 to 2,928 s each on 4 vCPUs (AMD EPYC, Intel Xeon).", "r²SCAN relaxation of the glass in our DFT code, 6 runs (115 atoms): 141 to 360 s each on 16 vCPUs (AMD EPYC).", "levels of the glass in our DFT code, once with HSE06 and twice with dielectric-dependent PBE0, 6 runs (115 atoms): 188 to 336 s each on 16 vCPUs (AMD EPYC, Intel Xeon).", "melt and quench of the insulator on the channel with PET-MAD, 10 runs (269 atoms): 971 to 1,706 s each on 16 vCPUs (AMD EPYC).", "r²SCAN relaxation of the stack in our DFT code, 10 runs (269 atoms): 377 to 1,032 s each on 16 vCPUs (AMD EPYC, Intel Xeon)."]}